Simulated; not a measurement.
{"formula": "AgInSe2", "space_group": "I-42d", "property": "phonon-limited carrier mobility", "of": {"carriers": "electrons"}, "method": {"name": "An attempt at the Boltzmann equation with all phonons and electron–phonon matrix elements in PBEsol at the structure given", "program": "ABINIT 10.8.3"}, "notes": ["The remaining notes are on the crystal's structure and ground state.", "r²SCAN+rVV10 puts Cu's and Ag's filled d levels too high, so such a compound's gap is typically 0.6 to 1.1 eV too narrow, and can close."], "caution": "Some of these results are doubtful; see the notes after them.", "structure": {"cell": {"a": 6.124, "c": 11.774}, "sites": [["Ag", "4a", 0, 0, 0], ["In", "4b", 0, 0, 0.5], ["Se", "8d", 0.2556, 0.25, 0.125]], "relaxed_in": "r²SCAN+rVV10", "starting_structure": "a measured one from the Crystallography Open Database"}, "values": {"drift_mobility_300K_cm2_per_V_s": null}, "ground_state": {"method": "r²SCAN+rVV10", "program": "our DFT code", "energy_above_hull_meV_per_atom": 0, "magnetic_order": "none"}, "notes_on_the_results": {"notes": ["No value is given, since we calculate the scattering in PBEsol, in which this crystal's valence and conduction bands overlap or lie under 0.1 eV apart, or else meet once spin–orbit coupling is added."], "on_the_method": {"known_error": "It leaves out defects, dopants, polarons and two-phonon scattering, and our tests, in which ten mobilities came out 0.7 to 3.2 times those measured, had no run that failed a check, as this one did."}}, "run_times": {"this_property": ["ABINIT, PBEsol search for band valleys with its ground state (8 atoms): 3.8 min on 32 vCPUs (Intel Xeon)."]}}